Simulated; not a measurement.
{"formula": "CoMn3N4", "space_group": "I-42m", "property": "optical response and colour of a metal", "method": {"name": "r²SCAN", "program": "dft", "known_error": "In our tests on 21 metals, its reflectance near 633 nm missed the measured one by 4 percentage points in the median, but by 19 to 28 in copper, TiN and AuAl₂, and in an earlier test by 38 in VN."}, "notes": ["The spectrum is that of independent particles, without local fields or spin–orbit coupling. The free electrons' damping isn't calculated, but taken as 0.1 eV. The transitions between bands are smeared by 0.1 eV, and their lifetimes, which would smooth peaks and dips, are left out.", "A reflectance is a flat surface's at normal incidence, and the colour is that of its mirror reflection in daylight. They and ε are means over polarisations. The film is free-standing and has that mean ε, and the sunlight is AM1.5G. The sphere is far smaller than the wavelength, and a value for a range is a mean over photon energy. The dip is the lowest clear local minimum from 390 to 750 nm, and its place is only rough.", "These are the figures of the magnetic order that is given, and can change much with that order. The plasma energy and colour can be far off if the moments are false.", "The lowest plasmon is taken as the first energy at which ε₁ rises through zero with an ε₂ under 2, or under 5 if that zero is sharp. The strongest peak of energy loss can lie far higher. Over 8 eV ε₁ often grazes zero, so the plasmon can be many eV wide, and another zero could have counted. Its energy hasn't been tested against measurement.", "The remaining notes are on the crystal's structure and ground state.", "r²SCAN can give a metal moments that are too large, or that the real one lacks, and can choose the wrong order.", "r²SCAN's large moments on Mn made several metals' volumes over 5% too large in our tests.", "r²SCAN puts the magnetic metals Cr, Fe and Co too low in energy beside many of their compounds, so this crystal's energy above the hull may be too high."], "structure": {"cell": {"a": 4.422, "c": 8.905}, "sites": [["Co", "2a", 0, 0, 0], ["Mn", "2b", 0, 0, 0.5], ["Mn", "4d", 0, 0.5, 0.25], ["N", "8i", 0.2526, 0.2526, 0.377]], "relaxed_in": "r²SCAN", "starting_structure": "a calculated one from the Alexandria database"}, "values": {"unscreened_plasma_energy_of_free_electrons_eV": 2.55, "least_unscreened_plasma_energy_over_polarisations_eV": 2.44, "polarisation_of_plasmon_and_onset": "none, as they are those of the mean ε", "lowest_plasmon_eV": 9.82, "interband_onset_eV": null, "reflectance_percent": {"450 nm": 52, "550 nm": 48, "633 nm": 43, "650 nm": 43}, "permittivity_at_633_nm": {"ε1": 2.9, "ε2": 13}, "dip_in_reflectance": {"wavelength_nm": 630, "reflectance_percent": 43}, "interband_ε2": {"0.5 eV": 55, "0.75 eV": 38, "1 eV": 27, "1.25 eV": 21, "1.5 eV": 16, "2 eV": 13, "3 eV": 9.7, "5 eV": 5.8}, "colour_CIELAB": {"L*": 74, "a*": -3, "b*": -4, "C*": 5}, "sunlight_absorbed_by_an_opaque_piece_percent": 47, "daylight_through_a_10_nm_film_percent": 29, "width_of_hyperbolic_range_eV": 0.0, "absorption_of_a_small_sphere_in_water_um2_per_um3": {"400 to 700 nm": 20, "700 to 1350 nm": 7.9}, "mean_interband_ε2_from_800_to_2500_nm": 29}, "ground_state": {"method": "r²SCAN", "program": "dft", "energy_above_hull_meV_per_atom": 93, "magnetic_order": "ferrimagnetic"}, "notes_on_the_results": {"notes": ["The free electrons' plasma energy is 2.55 eV (2.6 across c and 2.4 along c). The mean ε₁ first rises through zero at 1.71 eV, but with an ε₂ of 14 that is too damped to count as a plasmon. The lowest zero that is sharp, or has little loss, is the plasmon at 9.82 eV.", "Up to 8 eV, the mean ε₂ of the transitions between bands has a local peak of 6.2 at 6.0 eV. It is already over 1 at 0.3 eV, the lowest energy that is looked at, so no onset is given. A clear window, in which it stays under 1 just above the plasmon, is looked for only where the plasmon lies under 5 eV.", "At 633 nm, depending on the polarisation, it reflects 43% across c and 41% along c, a contrast of 2 points.", "Between 0.5 and 5 eV, a small sphere of it in water absorbs with its most prominent peak at 4.00 eV, where its cross-section for each volume is 74 μm² per μm³ and ε is −1.2 + 4.0i. The sphere's plasmon needs ε₁ near −3.5 and a small ε₂.", "From 2.30 eV to 2.68 eV, ε₁ is negative for one polarisation and positive for another, and that is the widest of several such stretches. But to count as hyperbolic it has to be larger in size than ε₂ in both, and no such range is 0.05 eV wide. Within that stretch it comes nearest at 2.52 eV, where ε is −2.8 + 14i across c and 3.0 + 15i along c."]}, "run_times": {"this_property": ["r²SCAN single point with independent-particle optics (8 atoms, 1,024 k-points, 50 empty bands, k·p interpolation between the k-points, spin-polarised): 13 min on 4 vCPUs (AMD EPYC)."]}}